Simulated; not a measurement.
{"formula": "Cs2ThIBr5", "space_group": "I4mm", "property": "effective masses", "method": {"name": "r²SCAN+rVV10 without spin–orbit coupling or phonons, as the bare bands' conductivity masses, averaged over each edge's carriers at 300 K", "program": "The DFT code and BoltzTraP2 26.3.1"}, "notes": ["A carrier's mass is the harmonic mean over directions.", "The distance to the next band is the least at one k-point, among the states within 0.1 eV of the edge.", "A density-of-states mass gives the effective density of states at 300 K, and can lie under the conductivity mass where a band isn't parabolic.", "Spin–orbit coupling splits a degenerate valence top, and can make the holes' density-of-states mass lighter.", "Values are capped at 50 mₑ. A heavier mass is only rough, and the interpolation's noise can make it far too light.", "In reality an actinide's 5f bands are much changed by spin–orbit coupling and by correlation, which are left out, so the figures for any edge that is made of them are only a rough guide.", "Coordinates of k are in the reciprocal axes of the conventional cell.", "The remaining notes are on the crystal's structure and ground state.", "The gap of a halide in r²SCAN+rVV10 is typically 25 to 35% too narrow, by our tests.", "With spin–orbit coupling a gap in r²SCAN+rVV10 is usually too narrow, so it needn't be nearer the real one than the gap without."], "caution": "Some of these results are doubtful; see the notes after them.", "values": {"electron_mass_mₑ": "over 50", "electron_masses_by_direction_mₑ": {"in the ab plane": "over 50", "along c": "over 50"}, "electron_density_of_states_mass_mₑ": 17, "effective_density_of_conduction_states_at_300_K_per_cm3": 1.8e+21, "conduction_bottom_at": "Γ", "distance_to_the_next_conduction_band_eV": 0.11, "hole_mass_mₑ": 1.4, "hole_masses_by_direction_mₑ": {"in the ab plane": 2.0, "along c": 0.91}, "hole_density_of_states_mass_mₑ": 2.9, "effective_density_of_valence_states_at_300_K_per_cm3": 1.2e+20, "valence_top_at": "Γ", "distance_to_the_next_valence_band_eV": 0.0}, "structure": {"cell": {"a": 7.937, "c": 11.389}, "sites": [["Cs", "4b", 0, 0.5, 0], ["Th", "2a", 0, 0, 0.2481], ["I", "2a", 0, 0, 0.5178], ["Br", "2a", 0, 0, -0.0007], ["Br", "8c", 0.2518, 0.2518, 0.2543]], "relaxed_in": "r²SCAN+rVV10", "starting_structure": "a calculated one from the Alexandria database"}, "ground_state": {"method": "r²SCAN+rVV10", "program": "dft", "energy_above_hull_meV_per_atom": 8, "magnetic_order": "none"}, "notes_on_the_results": {"notes": ["Electrons, whose edge lies at Γ: 76 mₑ in the ab plane and 69 along c, with a harmonic mean of 74. Their density-of-states mass, with all bands and valleys, is 17.2 mₑ. At the edge's own wavevector, the next band lies 0.11 eV higher. Among the states within 0.1 eV of the edge, that vertical distance is no smaller.", "Two bands meet at the valence top, to within 5 meV.", "With spin–orbit coupling the conduction bottom is at a point near k = (0.17, 0.17, 0), so the electrons' masses may differ from these."], "on_the_method": {"known_error": "We have no test on bands as narrow as its electrons', whose masses depend strongly on the functional, and whose real carriers often hop as small polarons."}}, "run_times": {"this_property": ["r²SCAN+rVV10 single point with band energies (9 atoms, 3×3×3 k-mesh, bands at 22 k-points): 18 s on 4 vCPUs (Intel Xeon).", "r²SCAN+rVV10 single point with band energies, 4 runs (9 atoms, 3×3×3 k-mesh): from 8 s (bands at 118 k-points) to 18 s (bands at 182 k-points) on 16 vCPUs, summing to 56 s.", "BoltzTraP2, band interpolation and Boltzmann transport (9 atoms, 14 bands, 294 irreducible k-points): 6 s on 4 vCPUs (AMD EPYC).", "Together these used 17 vCPU-minutes."]}}